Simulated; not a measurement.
{"formula": "C16H14N2O", "space_group": "P2_1/m", "property": "orbital make-up of the electronic states", "method": {"name": "r²SCAN+rVV10, with Löwdin's projections of the states", "program": "our DFT code", "known_error": "In our tests on 61 crystals, our DFT code and VASP agreed within 0.05 eV on a centre and 1 point on a share nine times in ten, but another choice of orbitals often changes a share by 10 to 60% of itself, and typically moves a centre by 0.1 eV, or by 0.3 for an early metal's d and 0.7 for a metal's p."}, "notes": ["Our DFT code projects the states on free atoms' orbitals, made orthogonal by Löwdin's method, and our own script averages over energy, so counts and shares are approximate.", "A shell's centre is the mean energy of the middle 80% of its filled states, over all its element's atoms, and its marks are the means around their 10% and 90% points. Its count includes its share of the bonds, so a formally empty shell has one too.", "What a shell has below the lowest energy that is counted, as in the 2s bands of N, O and F, is left out, so its count can be short.", "Energies are from the valence-band top, and states are counted down to −12 eV. A shell may have gaps between its marks, so its centre is a mean and needn't be a level. Weight in a distant band can pull a mark far out, and the centre too.", "The shares of the highest filled and the lowest empty state are means over any states that are degenerate with them. Those within 0.3 eV can differ, since a flatter band nearby can outweigh that state.", "The rest of the states lies in shells that aren't named, such as most elements' outer s, or in no orbital, as between the atoms."], "caution": "The crystal's structure or ground state is in some doubt; see the notes after the results.", "values": {"filled_shells": {"C 2p": {"electrons_per_atom": 2.7, "centre_eV": -5.22, "lower_mark_eV": -9.3, "upper_mark_eV": -1.5}, "H 1s": {"electrons_per_atom": 0.7, "centre_eV": -5.8, "lower_mark_eV": -9.5, "upper_mark_eV": -3.4}, "O 2p": {"electrons_per_atom": 4.6, "centre_eV": -3.92, "lower_mark_eV": -7.2, "upper_mark_eV": -1.3}, "N 2p": {"electrons_per_atom": 3.3, "centre_eV": -4.92, "lower_mark_eV": -9.8, "upper_mark_eV": -0.8}}, "shares_within_0.3_eV_of_the_valence_band_top_percent": {"C 2p": 58, "N 2p": 28, "O 2p": 8, "H 1s": 5, "the rest": 1}, "shares_within_0.3_eV_of_the_conduction_band_bottom_percent": {"C 2p": 54, "N 2p": 32, "O 2p": 9, "H 1s": 1, "the rest": 4}, "shares_of_the_highest_filled_state_percent": {"C 2p": 58, "N 2p": 29, "O 2p": 8, "H 1s": 5, "the rest": 1}, "shares_of_the_lowest_empty_state_percent": {"C 2p": 53, "N 2p": 33, "O 2p": 10, "the rest": 4}}, "structure": {"cell": {"a": 8.9, "b": 6.711, "c": 10.368, "beta": 97.2}, "sites": [["C", "2e", 0.0113, 0.25, 0.0566], ["C", "2e", 0.0317, 0.25, 0.3], ["C", "2e", 0.0419, 0.25, 0.828], ["C", "2e", 0.1057, 0.25, 0.9579], ["C", "2e", 0.2483, 0.25, 0.1688], ["C", "2e", 0.2609, 0.25, 0.0232], ["C", "2e", 0.3927, 0.25, 0.8473], ["C", "2e", 0.3868, 0.25, 0.5779], ["C", "2e", 0.7941, 0.25, 0.8984], ["C", "2e", 0.8112, 0.25, 0.6587], ["C", "2e", 0.8555, 0.25, 0.0287], ["C", "2e", 0.8846, 0.25, 0.7973], ["C", "4f", 0.3967, 0.0697, 0.7806], ["C", "4f", 0.3925, 0.071, 0.6462], ["H", "2e", 0.1241, 0.25, 0.3795], ["H", "2e", 0.1134, 0.25, 0.7508], ["H", "2e", 0.3826, 0.25, 0.4729], ["H", "2e", 0.672, 0.25, 0.8742], ["H", "2e", 0.7833, 0.25, 0.1052], ["H", "2e", 0.8955, 0.25, 0.5907], ["H", "4f", 0.0385, 0.6174, 0.6934], ["H", "4f", 0.2616, 0.6192, 0.361], ["H", "4f", 0.3962, 0.5694, 0.595], ["H", "4f", 0.4071, 0.5684, 0.835], ["O", "2e", 0.351, 0.25, 0.2578], ["N", "2e", 0.0964, 0.25, 0.1794], ["N", "2e", 0.3905, 0.25, 0.9829]], "relaxed_in": "r²SCAN+rVV10", "starting_structure": "a measured one from the Crystallography Open Database"}, "ground_state": {"method": "r²SCAN+rVV10", "program": "our DFT code", "energy_above_hull_meV_per_atom": 185, "magnetic_order": "none"}, "notes_on_the_results": {"notes": ["The remaining notes are on the crystal's structure and ground state.", "In our tests on crystals of molecules, so narrow a gap in r²SCAN+rVV10 was typically 25 to 40% narrower than HSE06's, which may itself be too narrow."]}, "run_times": {"this_property": ["Our DFT code, r²SCAN+rVV10 single point with density of states (66 atoms, 36 k-points, 378-point k-mesh for the density of states): 81 s on 16 vCPUs (AMD EPYC)."]}}